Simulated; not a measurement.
{"formula": "AgCdInS3", "space_group": "Cm", "property": "Seebeck coefficient against doping and temperature", "of": {"carriers": "holes"}, "method": {"name": "Boltzmann equation at a constant relaxation time, on HSE06's bands with spin–orbit coupling, as our own script fitted them to its levels and r²SCAN's", "program": "The DFT code and BoltzTraP2 26.3.1", "known_error": "In our tests on 16 doped crystals with gaps under 1 eV in r²SCAN, it missed 66 measured coefficients by 20 μV/K in the median, and nine in ten by under 70."}, "notes": ["BoltzTraP2 interpolated the bands from 481 k-points that symmetry leaves distinct, and misses further points near the edges by about 1 meV.", "Each mass is that of one parabolic band with as many holes and the same conductivity or Seebeck coefficient.", "While one sign of carrier conducts, the coefficient depends on how the relaxation time changes with energy, and not on its length. The second set of values has scattering in proportion to the density of states, which in doped crystals missed measurements by more, nearly always falling short, and sometimes had the wrong sign.", "The highest power factor is sought among the dopings of 10¹⁷ to 10²¹ per cm³ that give the coefficient the carriers' own sign, and leave the Fermi level within 0.5 eV of the gap.", "Doping only moves the Fermi level in the static crystal's bands, which is crude at 10²¹ per cm³. Phonon drag and polarons are left out, and whether the crystal can be so doped or so heated isn't calculated.", "The remaining notes are on the crystal's structure and ground state.", "r²SCAN+rVV10 puts Cu's and Ag's filled d levels too high, so such a compound's gap is typically 0.6 to 1.1 eV too narrow, and can close."], "caution": "Some of these results are doubtful; see the notes after them.", "values": {"net_doping_per_cm3": [1e+18, 1e+19, 1e+20, 1e+21], "seebeck_coefficient_microvolt_per_K": {"300 K": [582, 384, 186, 34], "600 K": [643, 445, 247, 70], "900 K": [678, 483, 285, 101]}, "seebeck_coefficient_with_scattering_by_density_of_states_microvolt_per_K": {"300 K": [569, 370, 175, 15], "600 K": [625, 426, 228, 41], "900 K": [572, 457, 260, 69]}, "seebeck_coefficient_by_axis_microvolt_per_K": {"best conducting": {"300 K": [582, 384, 186, 36], "600 K": [644, 446, 248, 72], "900 K": [681, 484, 287, 102]}, "second": {"300 K": [579, 381, 184, 27], "600 K": [637, 438, 240, 50], "900 K": [661, 470, 272, 79]}, "third": {"300 K": [616, 418, 219, 47], "600 K": [685, 487, 290, 136], "900 K": [646, 600, 408, 274]}}, "conductivity_over_relaxation_time_1e18_per_ohm_m_s": {"300 K": [0.036, 0.36, 3.5, 28], "600 K": [0.033, 0.33, 3.2, 26], "900 K": [0.03, 0.3, 2.9, 24]}, "conductivity_over_relaxation_time_by_axis_1e18_per_ohm_m_s": {"best conducting": {"300 K": [0.09, 0.9, 8.9, 71], "600 K": [0.083, 0.83, 8.2, 67], "900 K": [0.075, 0.75, 7.4, 62]}, "second": {"300 K": [0.017, 0.17, 1.7, 12], "600 K": [0.015, 0.15, 1.5, 11], "900 K": [0.013, 0.13, 1.3, 9.4]}, "third": {"300 K": [0.00038, 0.0038, 0.041, 0.52], "600 K": [0.00046, 0.0046, 0.047, 0.55], "900 K": [0.00063, 0.0058, 0.06, 0.81]}}, "undoped_seebeck_coefficient_microvolt_per_K": {"900 K": -438}, "undoped_seebeck_coefficient_with_scattering_by_density_of_states_microvolt_per_K": {"900 K": -677}, "undoped_seebeck_coefficient_by_axis_microvolt_per_K": {"best conducting": {"900 K": -152}, "second": {"900 K": -595}, "third": {"900 K": -742}}, "undoped_conductivity_over_relaxation_time_1e18_per_ohm_m_s": {"900 K": 0.0033}, "undoped_conductivity_over_relaxation_time_by_axis_1e18_per_ohm_m_s": {"best conducting": {"900 K": 0.0044}, "second": {"900 K": 0.0029}, "third": {"900 K": 0.0026}}, "undoped_carriers_of_each_sign_per_cm3": {"900 K": 2e+16}, "fermi_level_below_the_valence_band_top_eV": {"300 K": [-0.12, -0.06, 0.01, 0.19], "600 K": [-0.28, -0.16, -0.04, 0.18], "900 K": [-0.46, -0.28, -0.1, 0.16]}, "conductivity_mass_in_electron_masses": {"300 K": [0.78, 0.78, 0.8, 1.0], "600 K": [0.86, 0.86, 0.87, 1.1], "900 K": [0.95, 0.95, 0.97, 1.2]}, "seebeck_mass_in_electron_masses": {"300 K": [2.0, 2.0, 1.8, 1.1], "600 K": [1.6, 1.6, 1.5, 1.2], "900 K": [1.4, 1.4, 1.4, 1.2]}, "highest_power_factor_over_relaxation_time_1e10_W_per_m_K2_s": {"300 K": 12, "600 K": 23, "900 K": 32}, "doping_at_that_power_factor_per_cm3": {"300 K": 1e+20, "600 K": 2e+20, "900 K": 4e+20}, "seebeck_coefficient_at_that_power_factor_microvolt_per_K": {"300 K": 170, "600 K": 173, "900 K": 176}, "gap_of_these_bands_eV": 1.25}, "structure": {"cell": {"a": 13.647, "b": 4.076, "c": 5.87, "beta": 115.59}, "sites": [["Ag", "2a", 0, 0, 0], ["Cd", "2a", 0.3358, 0, 0.3373], ["In", "2a", 0.6627, 0, 0.6511], ["S", "2a", 0.167, 0, 0.9073], ["S", "2a", 0.5004, 0, 0.2547], ["S", "2a", 0.829, 0, 0.5848]], "relaxed_in": "r²SCAN+rVV10", "starting_structure": "a calculated one, made by putting other elements into a structure from the Materials Project or the Crystallography Open Database and relaxing it with the learned potential PET-OMat"}, "ground_state": {"method": "r²SCAN+rVV10", "program": "dft", "energy_above_hull_meV_per_atom": 20, "magnetic_order": "none"}, "notes_on_the_results": {"notes": ["The bands are r²SCAN's, corrected by a fit to HSE06's own levels at 52 k-points. Near the edges the fit misses a point that is left out of it by about 1 meV, on average.", "The bands have a gap of 1.25 eV, against a gap of 0.60 eV in r²SCAN with spin–orbit coupling.", "Within 0.3 eV of their top, the valence bands have maxima at the zone-boundary point k = (1, 0, 0) (one valley). Here k is in the reciprocal axes of the conventional cell. Valleys with a barrier of under 15 meV between them count as one.", "At 900 K and light doping, the undoped crystal's own electrons and holes shrink the second set's values, which then hang on the gap.", "The undoped values hang on the gap, and the coefficient above all on the assumption that electrons and holes have the same relaxation time. At 900 K they hold only for a perfect crystal, since a real one's defects can outnumber so few carriers. At 300 and 600 K the gap is too wide for the sums to give them.", "The values without an axis are for grains of all orientations side by side. In so low a symmetry the axes are the conductivity's principal ones, which are found anew at each doping and temperature. It can conduct under 5% as well along the third as it does at best, so the coefficient there is of little use, and a few carriers of the other sign can set it."]}, "run_times": {"this_property": ["r²SCAN single point, 2 runs (6 atoms): 6 s (64 k-points) and 18 s (243 k-points) on 4 vCPUs (Intel Xeon).", "r²SCAN single point with band energies, 2 runs (6 atoms, 144 k-points): 10 s (bands at 10 k-points) and 29 s (bands at 283 k-points) on 4 vCPUs (Intel Xeon).", "r²SCAN+SOC single point with band energies, 8 runs (6 atoms, 135 k-points): from 11 s (bands at 7 k-points) to 30 s (bands at 157 k-points) on 16 vCPUs, summing to 2.4 min.", "Gaussian-process model of a hybrid's correction to the bands, 3 runs: 3 s each on 4 vCPUs (Intel Xeon), summing to 9 s.", "HSE06+SOC single point with band energies, 2 runs (6 atoms, 50 k-points, light settings): 71 s (bands at 15 k-points) and 76 s (bands at 19 k-points) on 16 vCPUs (AMD EPYC).", "BoltzTraP2, band interpolation and Boltzmann transport (6 atoms, 8 bands, 481 irreducible k-points): 28 s on 4 vCPUs (Intel Xeon).", "BoltzTraP2, band interpolation and search for valleys (6 atoms, 8 bands, 481 irreducible k-points): 23 s on 4 vCPUs (Intel Xeon).", "Together these used 86 vCPU-minutes."]}}